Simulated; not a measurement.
{"formula": "Rb3ScO3", "space_group": "C2/m", "property": "orbital make-up of the electronic states", "method": {"name": "r²SCAN, with Löwdin's projections of the states", "program": "our DFT code", "known_error": "In our tests on 61 crystals, our DFT code and VASP agreed within 0.05 eV on a centre and 1 point on a share nine times in ten, but another choice of orbitals often changes a share by 10 to 60% of itself, and typically moves a centre by 0.1 eV, or by 0.3 for an early metal's d and 0.7 for a metal's p."}, "notes": ["Our DFT code projects the states on free atoms' orbitals, made orthogonal by Löwdin's method, and our own script averages over energy, so counts and shares are approximate.", "A shell's centre is the mean energy of the middle 80% of its filled states, over all its element's atoms, and its marks are the means around their 10% and 90% points. Its count includes its share of the bonds, so a formally empty shell has one too.", "What a shell has below the lowest energy that is counted, as in the 2s bands of N, O and F, is left out, so its count can be short.", "Energies are from the valence-band top, and states are counted down to −12 eV, or −17 for Rb 4p. A shell may have gaps between its marks, so its centre is a mean and needn't be a level. Weight in a distant band can pull a mark far out, and the centre too.", "The shares of the highest filled and the lowest empty state are means over any states that are degenerate with them. Those within 0.3 eV can differ, since a flatter band nearby can outweigh that state.", "The d shell of Sc is wide enough to take in part of the neighbours' states, so its weight in the filled states can be too high.", "These states are calculated without spin–orbit coupling, which would split Rb 4p.", "The remaining notes are on the crystal's structure and ground state.", "The gap in r²SCAN is typically 20 to 30% too narrow, by our tests."], "caution": "Some of these results are doubtful; see the notes after them.", "values": {"filled_shells": {"Rb 4p": {"electrons_per_atom": 6.0, "centre_eV": -10.15, "lower_mark_eV": -10.6, "upper_mark_eV": -9.7}, "Sc 3d": {"electrons_per_atom": 1.4, "centre_eV": -1.16, "lower_mark_eV": -1.9, "upper_mark_eV": -0.5}, "O 2p": {"electrons_per_atom": 5.2, "centre_eV": -0.77, "lower_mark_eV": -1.7, "upper_mark_eV": -0.1}}, "shares_within_0.3_eV_of_the_valence_band_top_percent": {"O 2p": 94, "Sc 3d": 1, "the rest": 5}, "shares_within_0.3_eV_of_the_conduction_band_bottom_percent": {"Sc 3d": 10, "O 2p": 3, "the rest": 87}, "shares_of_the_highest_filled_state_percent": {"O 2p": 96, "the rest": 4}, "shares_of_the_lowest_empty_state_percent": {"Sc 3d": 8, "O 2p": 1, "the rest": 91}}, "structure": {"cell": {"a": 7.516, "b": 11.826, "c": 6.997, "beta": 101.23}, "sites": [["Rb", "4g", 0, 0.1988, 0], ["Rb", "4h", 0, 0.262, 0.5], ["Rb", "4i", 0.3649, 0, 0.1449], ["Sc", "4i", 0.1703, 0, 0.6474], ["O", "4i", 0.0989, 0, 0.3497], ["O", "8j", 0.2054, 0.3651, 0.2336]], "relaxed_in": "r²SCAN", "starting_structure": "a calculated one from the Open Quantum Materials Database"}, "ground_state": {"method": "r²SCAN", "program": "our DFT code", "energy_above_hull_meV_per_atom": 5, "magnetic_order": "none"}, "notes_on_the_results": {"notes": ["The highest energy at which Rb 4p holds most of the states is −9.46 eV, and the next band begins 7.45 eV above that.", "The rest of the states lies in shells that aren't named, such as most elements' outer s, or in no orbital, as between the atoms. At the conduction-band bottom it is so large that the named shells are a poor description. Most metals' empty p shells aren't projected on, so their neighbours' counts and shares take in part of that weight.", "The remaining notes are on the crystal's structure and ground state.", "The crystal lies 5 meV per atom above another structure of this formula, one built by analogy in space group P2_1/c."]}, "run_times": {"this_property": ["Our DFT code, r²SCAN single point with density of states (14 atoms, 4×4×4 k-mesh, 648-point k-mesh for the density of states): 17 s on 16 vCPUs (AMD EPYC)."]}}